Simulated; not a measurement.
{"formula": "Ni7Sn2SiP2", "space_group": "I4/mmm", "property": "Bader charges", "method": {"name": "r²SCAN, with Bader's analysis of the density", "program": "our DFT code", "known_error": "In our tests on over 100 crystals, our DFT code's and VASP's mean charges of an element differed by 0.01 e in the median, and by about 0.3 e at most, in perchlorates, where our DFT code's match a calculation with all the electrons."}, "notes": ["Sites are numbered by element in the order of the structure's list, and are given only where an element's atoms differ by 0.05 e or more.", "A Bader charge is not an oxidation state: in a salt it's usually smaller, and in an alloy it also counts how the atoms share the space.", "Our own script averages the atoms' charges, and gives any maximum of the density on a bond between two like atoms of a non-metal or metalloid to those atoms.", "Electrons between the atoms, as in an electride, count as an atom's unless the density has a maximum there.", "The values leave out spin–orbit coupling."], "values": {"mean_charges_e": {"Ni": -0.11, "Sn": 0.42, "Si": 0.4, "P": -0.22}, "charges_of_unlike_sites_e": {"Ni1": -0.14, "Ni2": -0.33, "Ni3": 0.0}, "mean_basin_volumes_Å3": {"Ni": 11.9, "Sn": 20.5, "Si": 11.1, "P": 17.6}}, "structure": {"cell": {"a": 3.511, "c": 27.652}, "sites": [["Ni", "2a", 0, 0, 0], ["Ni", "4e", 0, 0, 0.1883], ["Ni", "8g", 0, 0.5, 0.0625], ["Sn", "4e", 0, 0, 0.2891], ["Si", "2b", 0, 0, 0.5], ["P", "4e", 0, 0, 0.1102]], "relaxed_in": "r²SCAN", "starting_structure": "a calculated one from the Alexandria database"}, "ground_state": {"method": "r²SCAN", "program": "our DFT code", "energy_above_hull_meV_per_atom": 93, "magnetic_order": "none"}, "run_times": {"this_property": ["Our DFT code, r²SCAN single point with Bader charges (12 atoms, 512 k-points): 25 s on 4 vCPUs (AMD EPYC)."]}}